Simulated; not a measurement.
{"formula": "AgHg2AlS4", "space_group": "I-42m", "property": "phonon spectrum", "method": {"name": "harmonic phonons by finite displacements in r²SCAN", "program": "The DFT code for the forces and phonopy 4.13 for the dynamical matrices, with our own scripts for the force constants, their interpolation and the sums", "known_error": "In our tests of r²SCAN on insulators without moments, the highest optical frequency at Γ, without any longitudinal shift, was typically 1.3% from the measured one (91 crystals) and the entropy at 298 K 1.2% (62), with nine in ten within about 6 and 4%, but one soft polar mode was 30% too low. Those tests had phonopy's usual interpolation, and not this one, which hasn't been tested against measurement. It's least sure for the softest sound waves, which it can make too stiff or too soft, and so for the displacements, above all in layers, chains or molecules."}, "notes": ["The force constants are from frozen waves at 4 distinct wavevectors, on a superlattice that is at least 11 Å across.", "The LO–TO splitting is from Born charges and ε∞ found by perturbation theory with r²SCAN.", "The optical frequencies at Γ are without the shift of the longitudinal modes.", "The sums over the modes are given whether or not the crystal survives to each temperature, and leave out anharmonicity and thermal expansion.", "An instability between the calculated wavevectors could be missed, as could a weak one to a uniform strain.", "The Debye temperature is that of a Debye spectrum with the same mean frequency, and can lie far from the usual one, which rests on the sound waves.", "Wavevectors q are in the reciprocal axes of the conventional cell.", "The values leave out spin–orbit coupling.", "The remaining notes are on the crystal's structure and ground state.", "r²SCAN puts Cu's and Ag's filled d levels too high, so such a compound's gap is typically 0.6 to 1.1 eV too narrow, and can close."], "values": {"has_imaginary_modes": false, "highest_frequency_cm-1": 446, "optical_frequencies_at_gamma_cm-1": [25, 25, 26, 56, 56, 58, 130, 130, 150, 225, 233, 233, 247, 256, 256, 262, 289, 343, 406, 423, 423], "highest_longitudinal_frequency_at_gamma_cm-1": 446, "frequencies_at_zone_boundary_cm-1": {"q = (0, 0, 1)": [15, 22, 22, 30, 30, 52, 60, 60, 76, 164, 164, 176, 220, 220, 228, 246, 252, 252, 254, 286, 340, 428, 428, 441], "q = (1/2, 1/2, 0)": [20, 24, 25, 34, 36, 50, 56, 56, 85, 159, 165, 183, 203, 213, 224, 226, 243, 247, 287, 289, 347, 416, 429, 435], "q = (1/2, 0, 1/2)": [27, 29, 32, 33, 39, 49, 60, 68, 85, 151, 154, 179, 205, 224, 234, 236, 252, 264, 277, 281, 340, 407, 433, 439]}, "dispersion_cm-1": {"(ζ, 0, 0)": {"ζ = 0": [0, 0, 0, 25, 26, 28, 56, 58, 60, 130, 150, 152, 225, 233, 235, 247, 256, 262, 274, 289, 343, 406, 423, 446], "ζ = 1/4*": [19, 22, 28, 31, 31, 44, 59, 62, 64, 138, 154, 162, 209, 231, 241, 243, 249, 265, 277, 286, 343, 405, 427, 443], "ζ = 1/2*": [24, 30, 31, 35, 37, 48, 59, 70, 83, 150, 157, 177, 205, 224, 235, 239, 249, 264, 274, 282, 341, 408, 433, 437], "ζ = 3/4*": [20, 30, 30, 33, 36, 53, 53, 66, 82, 159, 163, 175, 214, 222, 236, 240, 247, 259, 262, 285, 340, 422, 431, 436], "ζ = 1": [15, 22, 22, 30, 30, 52, 60, 60, 76, 164, 164, 176, 220, 220, 228, 246, 252, 252, 254, 286, 340, 428, 428, 441]}, "(ζ, ζ, 0)": {"ζ = 0": [0, 0, 0, 25, 26, 28, 56, 58, 60, 130, 150, 152, 225, 233, 235, 247, 256, 262, 274, 289, 343, 406, 423, 446], "ζ = 1/8*": [14, 22, 26, 27, 30, 37, 54, 60, 63, 135, 151, 157, 217, 230, 241, 244, 250, 263, 277, 288, 343, 405, 425, 445], "ζ = 1/4*": [20, 27, 29, 33, 36, 49, 51, 66, 76, 148, 151, 172, 209, 220, 238, 240, 246, 256, 282, 288, 344, 407, 429, 440], "ζ = 3/8*": [21, 24, 28, 35, 38, 50, 52, 63, 82, 156, 160, 182, 208, 212, 222, 234, 247, 247, 286, 288, 346, 412, 433, 433], "ζ = 1/2": [20, 24, 25, 34, 36, 50, 56, 56, 85, 159, 165, 183, 203, 213, 224, 226, 243, 247, 287, 289, 347, 416, 429, 435]}, "(0, 0, ζ)": {"ζ = 0": [0, 0, 0, 25, 25, 26, 56, 56, 58, 130, 130, 177, 233, 233, 234, 247, 256, 256, 262, 289, 343, 423, 423, 440], "ζ = 1/4*": [11, 11, 25, 26, 27, 27, 56, 56, 58, 135, 135, 177, 232, 232, 233, 247, 256, 256, 261, 288, 343, 424, 424, 440], "ζ = 1/2*": [18, 18, 22, 29, 29, 45, 57, 57, 61, 146, 146, 177, 228, 228, 230, 247, 254, 254, 258, 288, 342, 425, 425, 440], "ζ = 3/4*": [18, 21, 21, 30, 30, 51, 59, 59, 71, 158, 158, 176, 223, 223, 228, 246, 253, 253, 255, 286, 341, 427, 427, 440], "ζ = 1": [15, 22, 22, 30, 30, 52, 60, 60, 76, 164, 164, 176, 220, 220, 228, 246, 252, 252, 254, 286, 340, 428, 428, 441]}}, "density_of_states": {"bin_width_cm-1": 25, "percent_of_modes": [5, 18, 11, 3, 0, 2, 7, 3, 8, 13, 5, 7, 0, 4, 0, 0, 4, 8]}, "mean_frequency_cm-1": 186, "mean_frequency_by_element_cm-1": {"Ag": 66, "Hg": 54, "Al": 322, "S": 248}, "debye_temperature_of_the_mean_frequency_K": 357, "widest_gap_cm-1": 58, "branch_groups": [{"branches": 9, "range_cm-1": [0, 87], "kinetic_energy_percent": {"Hg": 61, "Ag": 29}}, {"branches": 3, "range_cm-1": [130, 185], "kinetic_energy_percent": {"S": 58, "Al": 27}}, {"branches": 8, "range_cm-1": [203, 289], "kinetic_energy_percent": {"S": 92}}, {"branches": 1, "range_cm-1": [340, 347], "kinetic_energy_percent": {"S": 99}}, {"branches": 3, "range_cm-1": [405, 446], "kinetic_energy_percent": {"Al": 60, "S": 40}}], "zero_point_energy_meV_per_atom": 34.6, "vibrational_free_energy_meV_per_atom": {"50 K": 33, "100 K": 26, "200 K": 1, "298 K": -33, "600 K": -181, "1000 K": -437}, "vibrational_entropy_J_per_K_mol_atoms": {"50 K": 9.0, "100 K": 17.1, "200 K": 29.5, "298 K": 38.2, "600 K": 54.7, "1000 K": 67.3}, "isochoric_heat_capacity_J_per_K_mol_atoms": {"50 K": 9.2, "100 K": 14.7, "200 K": 20.6, "298 K": 22.7, "600 K": 24.3, "1000 K": 24.7}, "isochoric_specific_heat_at_298_K_J_per_g_K": 0.274, "mean_on_site_force_constant_N_per_m": {"Ag": 42, "Hg": 66, "Al": 193, "S": 131}, "rms_displacement_along_one_axis_at_298_K_Å": {"Ag": 0.186, "Hg": 0.184, "Al": 0.109, "S": 0.129}, "rms_displacement_along_one_axis_at_0_K_Å": {"Ag": 0.057, "Hg": 0.048, "Al": 0.053, "S": 0.054}, "rms_displacement_by_axis_at_298_K_Å": {"Ag": {"c": 0.192, "perpendicular to c": 0.183}, "Hg": {"c": 0.185, "perpendicular to c": 0.183}, "Al": {"c": 0.106, "perpendicular to c": 0.111}, "S": {"c": 0.13, "perpendicular to c": 0.129}}}, "structure": {"cell": {"a": 5.837, "c": 11.056}, "sites": [["Ag", "2a", 0, 0, 0], ["Hg", "4d", 0, 0.5, 0.25], ["Al", "2b", 0, 0, 0.5], ["S", "8i", 0.2283, 0.2283, 0.3865]], "relaxed_in": "r²SCAN", "starting_structure": "a calculated one, made by putting other elements into a structure from the Materials Project or the Crystallography Open Database and relaxing it with the learned potential PET-OMat"}, "ground_state": {"method": "r²SCAN", "program": "dft", "energy_above_hull_meV_per_atom": 22, "magnetic_order": "none"}, "notes_on_the_results": {"notes": ["For the interpolation, each force constant, apart from the dipoles' part, which is summed by Ewald's method, is shared among its pair's periodic images, with weights that fall as the seventh power of their distance, and the shares are then adjusted to meet Born and Huang's conditions of rotational invariance and zero stress. That leaves the modes at the superlattice's own wavevectors as they were calculated.", "The zone's boundary is listed only where a wave doubles the cell. The softest mode there has 94% of its kinetic energy on Hg, and moves the atoms mostly along c. Hg moves furthest.", "The dispersion's lines are in the reciprocal axes of the conventional cell, and run from Γ up to the wave that doubles the primitive cell. A point with * is interpolated, which is least sure for the lowest branches, and can make a real mode imaginary, or an imaginary one real. At ζ = 0 the longitudinal modes have their shift for that direction."]}, "run_times": {"this_property": ["r²SCAN single point (8 atoms, 288 k-points): 18 s on 4 vCPUs (AMD EPYC).", "r²SCAN single point, 34 runs: from 12 s (8 atoms, 288 k-points) to 30 s (16 atoms, 144 k-points) on 16 vCPUs, summing to 12 min.", "r²SCAN DFPT permittivity and Born charges with their ground state (8 atoms, 147 k-points, 8×8×8 k-mesh for the density and further k-points of its own for the field's response): 31 s on 16 vCPUs (AMD EPYC).", "phonopy, phonon spectrum and thermal properties from given force constants (8 atoms): 2 s on 4 vCPUs (AMD EPYC).", "phonopy, phonon spectrum and thermal properties from given force constants (8 atoms): 7 s on 1 vCPU (Intel Xeon).", "phonopy, phonon density of states from given force constants (8 atoms): 2 s on 1 vCPU (Intel Xeon).", "phonopy, phonon dispersion from given force constants (8 atoms): 1 s on 1 vCPU (Intel Xeon).", "Together these used 3.3 vCPU-hours."]}}